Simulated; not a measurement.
{"material": "amorphous SiO₂/largely crystalline HfO₂ with an oxide layer of 50% Eu and 50% Lu, at 10.9×10¹⁴ cations/cm²", "family": "thinner and thicker dipole layers between amorphous silica and largely crystalline hafnia", "design": {"dopant": "Eu", "codopant": "Lu", "share": 50, "cations": 12}, "added_cations_1e14_per_cm2": {"Eu": 5.44, "Lu": 5.44}, "method": "Learned potentials made this structure. NEP89 quenched the two films, and PET-MAD relaxed them, and then, with every mass set to 25 u, melted the middle of the stack at 5000 K, held it at 3200 K for 4.5 ps, cooled it to 1400 K in 9 ps and then to 100 K, and relaxed it. r²SCAN in VASP at 420 eV (PAW, Γ point, dipole correction) then relaxed it for up to 12 steps, towards 0.12 eV/Å. Atoms tagged 0 stayed where the potentials put them, and those tagged 2 moved as one body. A threshold shift is the vacuum step of a blank, which is the same stack with a layer of HfO₂, less this stack's. The learned potential is poor for open 4f shells, so it melted Y in place of Eu, and only the DFT relaxation tells the two apart. There Eu is trivalent, with its 4f electrons held in the core, so their levels are left out of the gap. Our DFT code has no PAW file of Eu, Gd or Yb with 4f in the core, so VASP calculated these cells. The undoped ones are our DFT code's. The blank's layer has as many cations as this one. What HSE06 adds to the blank is taken from a blank with eight. No cell was tested for whether bonds still join the silica to the hafnia.", "check_against_measurements": "At this dose the method failed its check. With La, Al and Y, mean shifts from the blank were 0.37 V off, where predicting no shift gives 0.29, though the three came out in the measured order. From the stack with no layer, which wasn't the check's zero, they were 0.20 V off. The measured values were interpolated or scaled from other doses, and the other elements and quantities are unchecked at this one. No measured shift was compared for Eu. No measured shift was compared for Lu.", "limits": "There is no silicon channel, gate metal or fixed charge, and the layer was put at the interface by hand. The potentials have no explicit long-range electrostatics. PET-MAD's energies favour large dipoles more than r²SCAN's do, so it probably exaggerates differences between layers. The slab's free faces can set its gap. The melt's height is fixed by an assumed volume for each oxide, which the added thickness mostly repeats.", "note": "This is one small glass. Its step scatters from glass to glass by 0.6 to 1.2 V, depending on the layer, so only the mean of many is a prediction. A state's shares are of its weight inside VASP's PAW spheres, and another division would give other shares.", "zero_of_the_shifts": "The blank only adds HfO₂ to HfO₂, which should shift nothing, yet its vacuum step lies 0.41 ± 0.05 V from that of the stack with no layer, for an unknown cause. So the zero of these shifts is unsure by about that much, and those from the blank were mostly more negative than the measured ones.", "threshold_shift_of_all_cells_V": {"mean": -0.545, "standard_error": 0.083, "cells": 128, "mean_from_the_stack_with_no_layer": -0.135}, "r2SCAN": {"vacuum_step_hafnia_less_silica_eV": -1.066, "slab_gap_eV": 4.23, "highest_filled_state_shares": {"O": 0.95, "Si": 0.0, "Hf": 0.05, "Eu": 0.0, "Lu": 0.0}, "lowest_empty_state_shares": {"O": 0.12, "Si": 0.0, "Hf": 0.8, "Eu": 0.06, "Lu": 0.02}, "threshold_shift_V": -0.661, "largest_force_left_eV_per_angstrom": 0.551, "dopants": {"Eu": {"effective_coordination_number": 5.65, "oxygen_bond_angstrom": 2.318, "share_of_its_oxygens_on_Si": 0.41, "share_of_its_oxygens_on_Hf": 0.59}, "Lu": {"effective_coordination_number": 5.65, "oxygen_bond_angstrom": 2.223, "share_of_its_oxygens_on_Si": 0.4, "share_of_its_oxygens_on_Hf": 0.57}}, "Si_O_Si_bridges": 40, "oxygens_on_one_Si": 16, "O_O_bonds": 0}, "structure_from_the_learned_potentials": {"cell_angstrom": [10.5, 10.5, 30.0], "elements": "O O O Si O Si Si Si Si O O O Si O O Si O O Si O Si O O Si O Si O Si O Si O O O O O Si O O Si O Si O O O O O O Si O O O O O O O Si O Si Si Si Si O Si O O O O O Si O O O O Hf O Hf Hf O O O O O O O O O Hf Hf O O O Hf O Hf O O O O Hf O Hf O O O Hf O Hf Hf O O O O Hf Hf Hf O Hf Hf O Hf O O O Hf Hf Hf O O O Hf O Hf O O O O O O O O Hf O O O O Eu O O O O O Eu O Eu O Lu Lu O Lu O Eu O Lu O Lu Eu Lu O O O O O Eu O", "tags": "101001111001011111000011000010001111110101010010000100011110101101010100221221221222211121211122222122112111212212211112111122121221112121111222111111111111111111111111111111", "positions_angstrom": [[2.7, 5.28, 10.286], [8.64, 5.703, 7.495], [2.402, 9.833, 8.964], [5.654, 4.928, 6.685], [6.681, 10.021, 8.794], [5.852, 0.866, 9.056], [0.611, 2.51, 10.692], [3.448, 6.443, 11.186], [1.577, 4.806, 9.183], [6.353, 4.644, 8.131], [8.553, 8.902, 7.376], [1.405, 2.941, 12.049], [1.719, 0.686, 8.476], [9.683, 1.932, 11.031], [7.57, 6.233, 11.854], [9.17, 0.472, 11.513], [4.471, 0.523, 9.928], [10.364, 10.003, 12.076], [2.967, 1.622, 5.907], [2.766, 3.223, 5.596], [8.082, 9.222, 8.874], [2.188, 3.916, 7.964], [8.158, 7.836, 9.658], [2.851, 2.805, 12.806], [8.873, 7.211, 5.348], [7.969, 4.474, 8.342], [9.904, 9.843, 5.336], [2.728, 4.519, 6.549], [4.897, 5.956, 11.785], [0.227, 0.651, 5.877], [0.451, 7.987, 6.717], [4.494, 1.259, 5.413], [9.117, 4.277, 12.624], [8.916, 10.159, 10.036], [8.224, 4.468, 9.932], [2.46, 8.325, 9.35], [1.489, 1.51, 9.827], [1.261, 9.151, 14.909], [8.563, 2.838, 5.954], [2.844, 1.553, 13.822], [8.208, 5.837, 5.924], [6.372, 1.786, 10.369], [2.876, 1.287, 7.501], [2.896, 4.237, 13.556], [8.455, 3.114, 7.568], [5.592, 3.574, 5.82], [10.076, 5.991, 11.115], [9.53, 8.482, 6.163], [0.432, 0.506, 7.492], [6.58, 5.996, 5.877], [1.726, 0.815, 5.214], [1.173, 8.14, 10.321], [4.114, 5.325, 6.811], [0.811, 6.047, 8.503], [7.326, 1.817, 5.538], [6.162, 6.8, 12.4], [5.273, 0.433, 12.585], [5.021, 1.347, 11.235], [5.267, 9.412, 13.288], [1.43, 6.865, 7.251], [8.644, 10.39, 17.297], [1.761, 5.754, 6.1], [8.714, 5.15, 11.31], [0.469, 3.88, 9.872], [8.563, 4.352, 5.268], [2.492, 6.787, 12.436], [5.712, 1.647, 7.652], [3.7, 7.784, 10.292], [5.797, 2.002, 6.081], [8.065, 0.704, 12.642], [2.737, 7.598, 7.882], [9.898, 2.016, 5.573], [8.186, 2.712, 22.972], [9.66, 9.711, 24.357], [7.647, 10.027, 18.592], [9.661, 2.711, 24.357], [1.822, 7.961, 23.254], [2.179, 7.934, 21.137], [0.456, 4.459, 24.724], [2.935, 6.211, 22.969], [9.715, 4.552, 20.97], [5.656, 6.213, 22.775], [8.514, 0.963, 24.785], [3.263, 4.461, 24.783], [8.184, 6.214, 22.973], [10.122, 9.247, 19.727], [6.088, 2.553, 20.291], [10.353, 7.76, 15.434], [0.455, 7.962, 24.727], [7.968, 2.713, 19.251], [5.655, 9.712, 22.776], [3.111, 1.842, 15.774], [5.425, 2.49, 18.468], [0.812, 4.788, 19.789], [0.409, 2.711, 22.769], [5.704, 0.961, 24.732], [2.938, 2.712, 22.968], [8.515, 7.964, 24.786], [4.409, 2.71, 24.359], [2.199, 9.679, 19.13], [7.073, 0.963, 23.261], [3.262, 0.962, 24.782], [10.224, 6.546, 19.625], [6.282, 9.572, 14.545], [7.074, 4.462, 23.259], [1.275, 2.73, 16.156], [3.536, 6.24, 20.831], [8.316, 9.809, 20.53], [0.406, 9.71, 22.77], [2.983, 6.388, 15.643], [0.407, 6.212, 22.77], [8.516, 4.464, 24.784], [1.105, 7.886, 19.143], [7.071, 7.963, 23.262], [1.825, 4.46, 23.254], [4.932, 5.308, 19.745], [1.788, 4.79, 16.219], [0.704, 0.574, 19.699], [7.124, 4.158, 21.144], [4.406, 9.711, 24.36], [5.057, 8.471, 17.15], [7.216, 1.076, 21.136], [3.678, 3.801, 16.194], [5.35, 6.767, 18.414], [1.823, 0.962, 23.253], [9.66, 6.212, 24.356], [8.608, 6.743, 15.38], [5.704, 4.461, 24.729], [9.7, 0.802, 21.006], [4.407, 6.21, 24.359], [5.659, 2.711, 22.775], [3.52, 9.724, 20.718], [5.196, 1.626, 15.895], [2.11, 0.759, 21.112], [3.262, 7.961, 24.781], [4.5, 7.959, 20.003], [0.455, 0.962, 24.724], [4.844, 0.474, 19.963], [1.056, 7.737, 17.113], [2.271, 4.605, 21.14], [9.036, 2.72, 20.925], [2.934, 9.712, 22.97], [8.184, 9.712, 22.973], [5.703, 7.961, 24.734], [5.911, 8.389, 12.179], [6.889, 7.831, 15.896], [0.581, 4.648, 17.78], [3.802, 9.008, 13.828], [10.001, 0.66, 17.814], [7.573, 8.093, 21.149], [0.021, 7.488, 13.32], [8.19, 6.135, 20.41], [6.282, 3.674, 14.508], [8.228, 4.824, 14.563], [8.936, 9.064, 16.379], [9.882, 2.821, 17.42], [2.992, 8.603, 16.05], [2.358, 6.23, 19.149], [9.71, 8.074, 11.048], [0.353, 5.354, 14.949], [5.328, 0.284, 17.756], [7.225, 6.875, 18.562], [6.128, 3.527, 16.761], [0.298, 2.661, 19.52], [0.824, 5.448, 12.862], [6.87, 1.291, 14.379], [4.552, 5.22, 14.682], [7.712, 0.882, 16.416], [6.164, 6.572, 14.019], [4.065, 2.558, 11.732], [3.235, 0.17, 16.803], [8.283, 3.673, 16.369], [1.688, 8.931, 12.832], [5.686, 5.718, 16.615]]}, "structure_after_r2SCAN": {"cell_angstrom": [10.5, 10.5, 30.0], "elements": "O O O Si O Si Si Si Si O O O Si O O Si O O Si O Si O O Si O Si O Si O Si O O O O O Si O O Si O Si O O O O O O Si O O O O O O O Si O Si Si Si Si O Si O O O O O Si O O O O Hf O Hf Hf O O O O O O O O O Hf Hf O O O Hf O Hf O O O O Hf O Hf O O O Hf O Hf Hf O O O O Hf Hf Hf O Hf Hf O Hf O O O Hf Hf Hf O O O Hf O Hf O O O O O O O O Hf O O O O Eu O O O O O Eu O Eu O Lu Lu O Lu O Eu O Lu O Lu Eu Lu O O O O O Eu O", "tags": "101001111001011111000011000010001111110101010010000100011110101101010100221221221222211121211122222122112111212212211112111122121221112121111222111111111111111111111111111111", "positions_angstrom": [[2.641, 5.219, 10.294], [8.64, 5.703, 7.495], [2.351, 9.824, 8.965], [5.654, 4.928, 6.685], [6.681, 10.021, 8.794], [5.834, 0.848, 9.037], [0.556, 2.49, 10.645], [3.486, 6.369, 11.118], [1.534, 4.783, 9.17], [6.353, 4.644, 8.131], [8.553, 8.902, 7.376], [1.341, 2.937, 11.997], [1.719, 0.686, 8.476], [9.642, 1.888, 10.98], [7.641, 6.136, 11.829], [9.213, 0.385, 11.405], [4.46, 0.436, 9.878], [10.418, 9.951, 11.992], [2.967, 1.622, 5.907], [2.766, 3.223, 5.596], [8.082, 9.222, 8.874], [2.188, 3.916, 7.964], [8.14, 7.85, 9.697], [2.792, 2.687, 12.732], [8.873, 7.211, 5.348], [7.969, 4.474, 8.342], [9.904, 9.843, 5.336], [2.728, 4.519, 6.549], [4.986, 5.842, 11.504], [0.227, 0.651, 5.877], [0.451, 7.987, 6.717], [4.494, 1.259, 5.413], [9.245, 4.202, 12.527], [9.01, 10.148, 9.912], [8.232, 4.407, 9.914], [2.469, 8.304, 9.351], [1.494, 1.498, 9.825], [1.331, 8.798, 14.946], [8.563, 2.838, 5.954], [2.703, 1.416, 13.724], [8.208, 5.837, 5.924], [6.318, 1.78, 10.347], [2.876, 1.287, 7.501], [2.904, 4.11, 13.468], [8.455, 3.114, 7.568], [5.592, 3.574, 5.82], [10.151, 5.94, 11.013], [9.53, 8.482, 6.163], [0.432, 0.506, 7.492], [6.58, 5.996, 5.877], [1.726, 0.815, 5.214], [1.213, 8.07, 10.337], [4.114, 5.325, 6.811], [0.811, 6.047, 8.503], [7.326, 1.817, 5.538], [6.173, 6.709, 12.22], [5.261, 0.335, 12.509], [4.986, 1.268, 11.195], [5.301, 9.312, 13.208], [1.43, 6.865, 7.251], [8.734, 9.933, 17.08], [1.761, 5.754, 6.1], [8.808, 5.098, 11.244], [0.405, 3.826, 9.786], [8.563, 4.352, 5.268], [2.638, 6.648, 12.465], [5.712, 1.647, 7.652], [3.705, 7.746, 10.268], [5.797, 2.002, 6.081], [8.048, 0.496, 12.473], [2.737, 7.598, 7.882], [9.898, 2.016, 5.573], [8.309, 2.019, 22.549], [9.783, 9.018, 23.933], [7.806, 9.48, 18.374], [9.785, 2.018, 23.933], [1.946, 7.268, 22.83], [2.238, 7.218, 20.718], [0.579, 3.766, 24.301], [3.059, 5.518, 22.546], [9.63, 3.88, 20.699], [5.78, 5.52, 22.352], [8.638, 0.269, 24.362], [3.386, 3.768, 24.36], [8.307, 5.521, 22.55], [10.242, 8.712, 19.244], [6.105, 1.844, 20.053], [10.435, 7.333, 15.217], [0.578, 7.269, 24.304], [8.137, 2.161, 18.788], [5.778, 9.018, 22.352], [3.057, 1.724, 15.673], [5.445, 2.098, 18.276], [0.705, 4.168, 19.576], [0.532, 2.017, 22.345], [5.827, 0.268, 24.309], [3.061, 2.018, 22.545], [8.638, 7.27, 24.362], [4.532, 2.017, 23.936], [2.33, 8.973, 18.648], [7.196, 0.269, 22.837], [3.385, 0.269, 24.359], [10.208, 6.017, 19.576], [6.377, 9.435, 14.409], [7.197, 3.769, 22.836], [1.329, 2.649, 16.155], [3.571, 5.55, 20.338], [8.499, 9.142, 20.217], [0.53, 9.017, 22.346], [3.36, 6.228, 16.054], [0.53, 5.519, 22.347], [8.639, 3.771, 24.361], [1.076, 7.25, 18.945], [7.194, 7.27, 22.839], [1.948, 3.767, 22.83], [4.997, 4.84, 19.177], [1.862, 4.78, 16.519], [0.835, 0.024, 19.216], [7.086, 3.462, 20.75], [4.53, 9.018, 23.936], [5.072, 8.23, 16.904], [7.405, 0.432, 20.733], [3.693, 3.64, 16.19], [5.278, 6.396, 17.889], [1.947, 0.269, 22.829], [9.783, 5.519, 23.933], [8.686, 6.354, 15.105], [5.827, 3.768, 24.306], [9.882, 0.161, 20.569], [4.53, 5.517, 23.936], [5.782, 2.017, 22.351], [3.621, 9.102, 20.307], [5.153, 1.426, 15.67], [2.193, 0.063, 20.68], [3.385, 7.268, 24.358], [4.472, 7.354, 19.608], [0.578, 0.269, 24.301], [4.922, -0.058, 19.716], [1.053, 7.046, 16.946], [2.344, 3.947, 20.729], [9.109, 2.014, 20.497], [3.058, 9.019, 22.546], [8.307, 9.019, 22.549], [5.826, 7.268, 24.311], [5.912, 8.298, 12.055], [7.034, 7.628, 15.697], [0.152, 4.287, 17.642], [3.867, 8.913, 13.8], [10.094, 0.266, 17.437], [7.645, 7.443, 20.775], [0.064, 7.349, 13.153], [8.038, 5.467, 19.897], [5.91, 3.482, 14.207], [7.844, 4.575, 14.245], [9.082, 8.657, 16.143], [9.751, 2.432, 17.089], [2.901, 8.41, 16.264], [2.286, 5.46, 18.664], [9.761, 8.003, 11.029], [0.812, 5.382, 14.905], [5.457, -0.043, 17.374], [7.152, 6.597, 18.125], [5.912, 3.24, 16.559], [0.396, 2.098, 19.198], [0.935, 5.316, 12.79], [7.003, 1.196, 14.295], [4.482, 5.116, 14.54], [7.63, 0.347, 16.323], [6.094, 6.418, 13.824], [3.965, 2.432, 11.638], [3.183, 0.066, 16.717], [8.105, 2.943, 15.753], [1.788, 8.878, 12.831], [5.964, 5.364, 16.2]]}, "run_times": ["melt and quench of 2 cells with the learned potential PET-MAD, 64 runs (174 atoms): 2,977 to 5,186 s each on 4 vCPUs (AMD EPYC, Intel Xeon).", "r²SCAN relaxation in VASP, 128 runs (174 atoms): 2,202 to 7,858 s each on 16 vCPUs (AMD EPYC, Intel Xeon).", "HSE06 single point in VASP, 4 runs (174 atoms): 1,638 to 2,605 s each on 16 vCPUs (AMD EPYC, Intel Xeon)."]}